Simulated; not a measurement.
{"formula": "Rb6CaCl8", "space_group": "R-3", "property": "effective masses", "method": {"name": "r²SCAN+rVV10 without spin–orbit coupling or phonons, as the bare bands' conductivity masses, averaged over each edge's carriers at 300 K", "program": "The DFT code and BoltzTraP2 26.3.1", "known_error": "We have no test on bands as narrow as its holes', whose masses depend strongly on the functional, and whose real carriers often hop as small polarons, while in our tests the electrons' masses of 12 semiconductors were 8% off HSE06's."}, "notes": ["A carrier's mass is the harmonic mean over directions.", "The distance to the next band is the least at one k-point, among the states within 0.1 eV of the edge.", "Spin–orbit coupling splits a degenerate valence top, and can make the holes' density-of-states mass lighter.", "Values are capped at 50 mₑ. A heavier mass is only rough, and the interpolation's noise can make it far too light.", "Coordinates of k are in the reciprocal axes of the conventional cell.", "The remaining notes are on the crystal's structure and ground state.", "The gap of a halide in r²SCAN+rVV10 is typically 25 to 35% too narrow, by our tests."], "structure": {"cell": {"a": 9.436, "c": 18.883}, "sites": [["Rb", "18f", 0.0177, 0.4086, 0.9183], ["Ca", "3a", 0, 0, 0], ["Cl", "6c", 0, 0, 0.3439], ["Cl", "18f", 0.0084, 0.2441, 0.0821]], "relaxed_in": "r²SCAN+rVV10", "starting_structure": "a calculated one from the Alexandria database"}, "values": {"electron_mass_mₑ": 0.48, "electron_masses_by_direction_mₑ": {"in the ab plane": 0.5, "along c": 0.46}, "electron_density_of_states_mass_mₑ": 0.48, "effective_density_of_conduction_states_at_300_K_per_cm3": 8.2e+18, "conduction_bottom_at": "Γ", "distance_to_the_next_conduction_band_eV": 1.2, "hole_mass_mₑ": 16, "hole_masses_by_direction_mₑ": {"in the ab plane": 11, "along c": "over 50"}, "hole_density_of_states_mass_mₑ": 20, "effective_density_of_valence_states_at_300_K_per_cm3": 2.3e+21, "valence_top_at": "zone-boundary point k = (0, 0, 1.5)", "distance_to_the_next_valence_band_eV": 0.0}, "ground_state": {"method": "r²SCAN+rVV10", "program": "dft", "energy_above_hull_meV_per_atom": 26, "magnetic_order": "none"}, "notes_on_the_results": {"notes": ["Holes, whose edge lies at the zone-boundary point k = (0, 0, 1.5): 11.1 mₑ in the ab plane and 150 along c, with a harmonic mean of 16.0. Their density-of-states mass, with all bands and valleys, is 20.1 mₑ. Two bands meet at the edge, to within 5 meV."]}, "run_times": {"this_property": ["r²SCAN+rVV10 single point with band energies, 5 runs (15 atoms, 3×3×3 k-mesh): from 7 s (bands at 23 k-points) to 25 s (bands at 320 k-points) on 16 vCPUs (Intel Xeon), summing to 94 s.", "r²SCAN+rVV10 single point with band energies (15 atoms, 3×3×3 k-mesh, bands at 1 k-point): 11 s on 4 vCPUs (Intel Xeon).", "BoltzTraP2, band interpolation and Boltzmann transport (15 atoms, 10 bands, 243 irreducible k-points): 5 s on 4 vCPUs (AMD EPYC).", "Together these used 26 vCPU-minutes."]}}